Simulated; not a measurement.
{"formula": "Cr2P5O16", "space_group": "P2/c", "property": "surface energy and band edges", "of": {"face": "(0 0 1)", "termination": "O, with O at 1.21 Å and P at 1.31 Å beneath it as cut"}, "method": {"name": "r²SCAN on a slab, with HSE06 for the band edges that are marked so", "program": "dft", "known_error": "Magnets with a gap are untested, and on ten faces of other crystals ionisation energies were on average 0.8 eV too low in r²SCAN and 0.4 eV off in HSE06, and up to 1.7 and 1.1 too low."}, "notes": ["The slab was started in the crystal's magnetic order, and no other was tried at the face.", "The band edges given are the crystal's own.", "The surface stress is rough: in our test on one face of a metal, it went from 0.8 to 1.9 N/m with the mesh and the thickness.", "The moments are sizes, for each element's outermost atoms, however deep those lie. Each is within a sphere whose radius is about 0.4 of its atom's shortest bond, so a change in that bond at the face changes the value by that alone.", "The cut breaks 6.0 Cr–O (1.91 Å) bonds per nm², for the two new faces together.", "The slab's atoms weren't shaken in DFT, so any distortion that orders the orbitals at the face may have been missed. In our tests with a U on six faces whose ions have a choice of orbitals, shaking lowered two surface energies, by 12 and 23%.", "The slab is bare and stoichiometric. A learned potential (PET-OMat) chose its cut and starting positions, from which r²SCAN relaxed it, with its middle held. A reconstruction may have been missed.", "The remaining notes are on the crystal's structure and ground state.", "r²SCAN can choose the wrong magnetic order, or give one to a crystal that really has none."], "caution": "Some of these results are doubtful; see the notes after them.", "structure": {"cell": {"a": 4.969, "b": 6.66, "c": 18.634, "beta": 90.81}, "sites": [["Cr", "4g", 0.2456, 0.1808, 0.4071], ["P", "2e", 0, 0.2612, 0.25], ["P", "4g", 0.2438, 0.1246, 0.5762], ["P", "4g", 0.2642, 0.4601, 0.1308], ["O", "4g", 0.0461, 0.05, 0.9291], ["O", "4g", 0.0662, 0.3576, 0.0821], ["O", "4g", 0.1489, 0.1429, 0.3056], ["O", "4g", 0.2048, 0.4108, 0.2129], ["O", "4g", 0.2231, 0.3065, 0.6327], ["O", "4g", 0.3363, 0.2145, 0.5061], ["O", "4g", 0.4345, 0.0226, 0.111], ["O", "4g", 0.4429, 0.4207, 0.3818]], "relaxed_in": "r²SCAN", "starting_structure": "a calculated one from the Materials Project", "slab": {"atoms": 92, "thickness_A": 37.3, "surface_cell": {"a": 4.97, "b": 6.66, "gamma": 90.0}}}, "values": {"surface_energy_J_per_m2": 0.81, "ionisation_energy_eV": 8.3, "electron_affinity_eV": 8.16, "ionisation_energy_hse06_eV": 9.05, "electron_affinity_hse06_eV": 8.44, "work_function_eV": 8.27, "gap_at_face_eV": 0.0, "tensile_surface_stress_averaged_over_directions_N_per_m": 0.7, "outer_atoms_move_out_from_slab_middle_A": {"O": 0.12}, "moment_within_spheres_of_topmost_atoms_μB": {"Cr": 2.06}, "their_moment_within_spheres_in_the_crystal_μB": {"Cr": 2.07}}, "ground_state": {"method": "r²SCAN", "program": "dft", "energy_above_hull_meV_per_atom": 1, "magnetic_order": "ferromagnetic", "kind_of_order_is_decided_in_this_method": false}, "notes_on_the_results": {"notes": ["The slab has no gap. That may be because its faces have states of their own, but also because its d or f electrons have filled other orbitals than in the crystal, so all its values are doubtful.", "HSE06 was run on a mesh that is coarse for a slab with no gap, so its band edges are less sure.", "In r²SCAN+U (U = 1 eV on Cr) the crystal has a gap of 0.20 eV. Here it's relaxed and cut without the U, which our slabs keep only for closed shells, or for magnets with a clear gap. The slab's d or f electrons may still have settled in other orbitals than the crystal's, which isn't checked directly.", "The remaining notes are on the crystal's structure and ground state.", "The magnetic order is undecided, since the lowest states are too close to rank with confidence.", "Without a U, the gap in r²SCAN of a compound with moments on an open d shell can be several times too narrow."]}, "run_times": {"this_property": ["The learned potential PET-OMat, first guess at the structure, which DFT may not use (46 atoms): 14 s on 4 vCPUs (AMD EPYC).", "The learned potential PET-OMat, screening and relaxations of candidate slabs, 5 runs: from 8 s (at most 96 atoms) to 15 min (at most 200 atoms, 9 faces) on 16 vCPUs (Intel Xeon), summing to 29 min.", "r²SCAN relaxation in a fixed cell, 9 runs (spin-polarised, cell with vacuum): from 46 s (46 atoms, 20 k-points, 8 steps) to 11 min (138 atoms, 8 k-points, 9 steps) on 16 vCPUs, summing to 44 min.", "r²SCAN relaxation in a fixed cell (230 atoms, 12 k-points, spin-polarised, cell with vacuum, 5 steps): 10 min on 32 vCPUs (Intel Xeon).", "r²SCAN single point, 11 runs (spin-polarised): from 49 s (92 atoms, 12 k-points, cell with vacuum) to 20 min (230 atoms, 27 k-points, cell with vacuum) on 16 vCPUs, summing to 71 min.", "r²SCAN single point (46 atoms, 396 k-points, spin-polarised): 97 s on 16 vCPUs (AMD EPYC).", "r²SCAN single point, 2 runs (46 atoms, spin-polarised): 4 s (72 k-points) and 7 s (378 k-points) on one H100 GPU.", "HSE06 single point with band energies, 2 runs (46 atoms, 18 k-points, bands at 2 k-points, spin-polarised): 1.8 to 2.1 min each on 32 vCPUs (Intel Xeon).", "PBEsol+U single point, 2 runs (46 atoms, 9 k-points, spin-polarised): 12 to 28 s each on 4 vCPUs.", "PBEsol+U search for the lowest filling of the orbitals (46 atoms, 9 k-points, spin-polarised, light settings): 6.2 min on 4 vCPUs (AMD EPYC 9R45).", "HSE06 single point with band energies (46 atoms, 18 k-points, bands at 5 k-points, spin-polarised): 2.8 min on 32 vCPUs (Intel Xeon).", "r²SCAN single point with band energies, 4 runs (spin-polarised): from 29 s (46 atoms, 18 k-points, bands at 1 k-point) to 8.5 min (230 atoms, 27 k-points, bands at 10 k-points, cell with vacuum) on 16 vCPUs, summing to 18 min.", "HSE06 single point, 2 runs (spin-polarised, cell with vacuum): 9.3 min (46 atoms, 20 k-points) and 49 min (92 atoms, 10 k-points) on 16 vCPUs (Intel Xeon).", "HSE06 single point (138 atoms, 8 k-points, spin-polarised, cell with vacuum): 57 min on 32 vCPUs (Intel Xeon).", "Together these used 99 vCPU-hours and 11 s of an H100.", "These runs were for 4 cuts of its faces together."]}}